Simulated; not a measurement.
{"formula": "SbSe2", "space_group": "C2/m", "property": "Seebeck coefficient against doping and temperature", "of": {"carriers": "holes"}, "method": {"name": "Boltzmann equation at a constant relaxation time, on HSE06's bands with spin–orbit coupling, as our own script fitted them to its levels and r²SCAN's", "program": "The DFT code and BoltzTraP2 26.3.1", "known_error": "In our tests on 16 doped crystals with gaps under 1 eV in r²SCAN, it missed 66 measured coefficients by 20 μV/K in the median, and nine in ten by under 70."}, "notes": ["BoltzTraP2 interpolated the bands from 615 k-points that symmetry leaves distinct, and misses further points near the edges by about 1 meV.", "Each mass is that of one parabolic band with as many holes and the same conductivity or Seebeck coefficient. Those are of the holes alone, and count the undoped crystal's own among them.", "The values without an axis are for grains of all orientations side by side. In so low a symmetry the axes are the conductivity's principal ones, which are found anew at each doping and temperature.", "While one sign of carrier conducts, the coefficient depends on how the relaxation time changes with energy, and not on its length. The second set of values has scattering in proportion to the density of states, which in doped crystals missed measurements by more, nearly always falling short, and sometimes had the wrong sign.", "The highest power factor is sought among the dopings of 10¹⁷ to 10²¹ per cm³ that give the coefficient the carriers' own sign, and leave the Fermi level within 0.5 eV of the gap.", "Doping only moves the Fermi level in the static crystal's bands, which is crude at 10²¹ per cm³. Phonon drag and polarons are left out, and whether the crystal can be so doped or so heated isn't calculated.", "The remaining notes are on the crystal's structure and ground state.", "Without spin–orbit coupling, a narrow gap in r²SCAN+rVV10 of a compound of Sb, Te, Hg or Tl can be too wide as well as too narrow."], "caution": "Some of these results are doubtful; see the notes after them.", "values": {"net_doping_per_cm3": [1e+18, 1e+19, 1e+20, 1e+21], "seebeck_coefficient_microvolt_per_K": {"300 K": [622, 424, 234, 71], "600 K": [701, 502, 305, 116], "900 K": [689, 540, 342, 148]}, "seebeck_coefficient_with_scattering_by_density_of_states_microvolt_per_K": {"300 K": [544, 348, 172, 66], "600 K": [662, 464, 272, 105], "900 K": [395, 509, 317, 129]}, "seebeck_coefficient_by_axis_microvolt_per_K": {"best conducting": {"300 K": [619, 422, 232, 69], "600 K": [697, 499, 302, 112], "900 K": [712, 535, 338, 143]}, "second": {"300 K": [628, 430, 241, 75], "600 K": [707, 509, 312, 120], "900 K": [705, 545, 347, 152]}, "third": {"300 K": [615, 417, 227, 71], "600 K": [700, 502, 306, 124], "900 K": [492, 544, 350, 160]}}, "conductivity_over_relaxation_time_1e18_per_ohm_m_s": {"300 K": [0.057, 0.57, 5.5, 44], "600 K": [0.047, 0.47, 4.7, 41], "900 K": [0.044, 0.42, 4.1, 37]}, "conductivity_over_relaxation_time_by_axis_1e18_per_ohm_m_s": {"best conducting": {"300 K": [0.1, 1.0, 9.6, 75], "600 K": [0.081, 0.81, 8.0, 68], "900 K": [0.072, 0.7, 6.9, 61]}, "second": {"300 K": [0.056, 0.56, 5.4, 47], "600 K": [0.049, 0.49, 4.8, 44], "900 K": [0.046, 0.44, 4.4, 40]}, "third": {"300 K": [0.015, 0.15, 1.4, 10], "600 K": [0.012, 0.12, 1.2, 10], "900 K": [0.013, 0.11, 1.0, 9.6]}}, "undoped_seebeck_coefficient_microvolt_per_K": {"600 K": -198, "900 K": -132}, "undoped_seebeck_coefficient_with_scattering_by_density_of_states_microvolt_per_K": {"600 K": -876, "900 K": -568}, "undoped_seebeck_coefficient_by_axis_microvolt_per_K": {"best conducting": {"600 K": -656, "900 K": -494}, "second": {"600 K": 246, "900 K": 236}, "third": {"600 K": 31, "900 K": 43}}, "undoped_conductivity_over_relaxation_time_1e18_per_ohm_m_s": {"600 K": 0.00021, "900 K": 0.015}, "undoped_conductivity_over_relaxation_time_by_axis_1e18_per_ohm_m_s": {"best conducting": {"600 K": 0.00029, "900 K": 0.021}, "second": {"600 K": 0.00025, "900 K": 0.016}, "third": {"600 K": 0.00011, "900 K": 0.0084}}, "undoped_carriers_of_each_sign_per_cm3": {"600 K": 1700000000000000.0, "900 K": 1.4e+17}, "fermi_level_below_the_valence_band_top_eV": {"300 K": [-0.12, -0.06, 0.01, 0.12], "600 K": [-0.3, -0.18, -0.06, 0.1], "900 K": [-0.5, -0.32, -0.14, 0.08]}, "conductivity_mass_in_electron_masses": {"300 K": [0.49, 0.49, 0.51, 0.63], "600 K": [0.6, 0.6, 0.61, 0.69], "900 K": [0.68, 0.68, 0.69, 0.76]}, "seebeck_mass_in_electron_masses": {"300 K": [2.7, 2.7, 2.8, 2.4], "600 K": [2.5, 2.5, 2.5, 2.2], "900 K": [2.2, 2.2, 2.2, 2.0]}, "highest_power_factor_over_relaxation_time_1e10_W_per_m_K2_s": {"300 K": 36, "600 K": 64, "900 K": 84}, "doping_at_that_power_factor_per_cm3": {"300 K": 3e+20, "600 K": 5e+20, "900 K": 7e+20}, "seebeck_coefficient_at_that_power_factor_microvolt_per_K": {"300 K": 157, "600 K": 174, "900 K": 179}, "gap_of_these_bands_eV": 1.14}, "structure": {"cell": {"a": 11.287, "b": 4.031, "c": 7.951, "beta": 109.73}, "sites": [["Sb", "4i", 0.1056, 0, 0.3264], ["Se", "4i", 0.3463, 0, 0.3961], ["Se", "4i", 0.389, 0, 0.927]], "relaxed_in": "r²SCAN+rVV10", "starting_structure": "a calculated one from the Alexandria database"}, "ground_state": {"method": "r²SCAN+rVV10", "program": "dft", "energy_above_hull_meV_per_atom": 10, "magnetic_order": "none"}, "notes_on_the_results": {"notes": ["The bands are r²SCAN's, corrected by a fit to HSE06's own levels at 44 k-points. Near the edges the fit misses a point that is left out of it by about 6 meV, on average.", "The bands have a gap of 1.14 eV, against a gap of 0.88 eV in r²SCAN with spin–orbit coupling.", "Within 0.3 eV of their top, the valence bands have maxima at a point near k = (0.98, 0.15, −0.16) (4 valleys), at the zone-boundary point k = (1, 0, −0.5) (one valley, 0.03 eV lower), at a point near k = (0, 0.2, 0.5) (2 valleys, 0.03 eV lower) and at a point near k = (0, 0.15, 0.5) (2 valleys, 0.29 eV lower). Here k is in the reciprocal axes of the conventional cell. Valleys with a barrier of under 15 meV between them count as one.", "The undoped crystal's own electrons and holes change the coefficient by 10 μV/K or more up to 10¹⁸ per cm³ at 900 K, and the second set's often at heavier doping and lower temperature too. Those values hang on the gap, and on giving electrons and holes the same relaxation time.", "The undoped values hang on the gap, and the coefficient above all on the assumption that electrons and holes have the same relaxation time. At 600 K they hold only for a perfect crystal, since a real one's defects can outnumber so few carriers. At 600 K the coefficient can be tens of μV/K off, since the sums count no state over 18 kT from the Fermi level. At 300 K the gap is too wide for the sums to give them.", "The remaining notes are on the crystal's structure and ground state.", "The crystal lies 10 meV per atom above another structure of this formula, one built by analogy with a form of BiSe₂, in space group C2/m too but with its atoms arranged differently."]}, "run_times": {"this_property": ["r²SCAN single point, 2 runs (6 atoms): 6 s (60 k-points) and 11 s (240 k-points) on 4 vCPUs (AMD EPYC).", "r²SCAN single point with band energies, 5 runs (6 atoms, 60 k-points): from 6 s (bands at 11 k-points) to 11 s (bands at 114 k-points) on 4 vCPUs (AMD EPYC), summing to 42 s.", "r²SCAN+SOC single point with band energies, 6 runs (6 atoms, 60 k-points): from 9 s (bands at 14 k-points) to 27 s (bands at 147 k-points) on 16 vCPUs (AMD EPYC), summing to 2.0 min.", "r²SCAN+SOC single point with band energies, 3 runs (6 atoms, 60 k-points): from 14 s (bands at 8 k-points) to 15 s (bands at 13 k-points) on 4 vCPUs (AMD EPYC), summing to 44 s.", "Gaussian-process model of a hybrid's correction to the bands, 3 runs: 1 to 2 s each on 4 vCPUs (Intel Xeon), summing to 4 s.", "HSE06+SOC single point with band energies, 2 runs (6 atoms, 30 k-points, light settings): 84 s (bands at 14 k-points) and 1.7 min (bands at 18 k-points) on 16 vCPUs (AMD EPYC).", "BoltzTraP2, band interpolation and Boltzmann transport (6 atoms, 6 bands, 615 irreducible k-points): 33 s on 4 vCPUs (Intel Xeon).", "BoltzTraP2, band interpolation and search for valleys (6 atoms, 6 bands, 615 irreducible k-points): 27 s on 4 vCPUs (Intel Xeon).", "Together these used 94 vCPU-minutes."]}}